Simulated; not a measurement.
{"material": "amorphous SiO₂/largely crystalline HfO₂ with an oxide layer of 50% La and 50% Mg", "family": "dipole layers between amorphous silica and largely crystalline hafnia", "design": {"dopant": "La", "codopant": "Mg", "share": 50}, "added_cations_1e14_per_cm2": {"La": 3.63, "Mg": 3.63}, "method": "Learned potentials made this structure. NEP89 quenched the two films, and PET-MAD relaxed them, and then, with every mass set to 25 u, melted the middle of the stack at 5000 K, held it at 3200 K for 4.5 ps, cooled it to 1400 K in 9 ps and then to 100 K, and relaxed it. r²SCAN at 500 eV (PAW, Γ point, dipole correction) then relaxed it for up to 12 steps, towards 0.12 eV/Å. Atoms tagged 0 stayed where the potentials put them, and those tagged 2 moved as one body. The undoped stacks' and crystalline oxides' values were calculated beforehand in the DFT code, with the same PAW files. A threshold shift is the vacuum step of a blank, which is the same stack with a layer of HfO₂, less this stack's.", "check_against_measurements": "This method missed its check: for six elements, differences between mean shifts were 0.32 V off, where 0.25 was allowed and predicting no change gives 0.44. That supports a large change's direction, and not its size. The other quantities are unchecked.", "limits": "There is no silicon channel, gate metal or fixed charge, and the layer was put at the interface by hand. The potentials have no explicit long-range electrostatics. PET-MAD's energies favour large dipoles more than r²SCAN's do, so it probably exaggerates differences between layers. The slab's free faces can set its gap. The melt's height is fixed by an assumed volume for each oxide, which the added thickness mostly repeats.", "note": "This is one small glass. Its step scatters from glass to glass by 0.6 to 1.2 V, depending on the layer, so only the mean of many is a prediction. A state's shares are as the DFT code divides it among the atoms, and another division would give other shares.", "zero_of_the_shifts": "The blank only adds HfO₂ to HfO₂, which should shift nothing, yet its vacuum step lies 0.26 ± 0.05 V from that of the stack with no layer, for an unknown cause. So the zero of these shifts is unsure by about that much, and those from the blank were mostly more negative than the measured ones.", "threshold_shift_of_all_cells_V": {"mean": -0.512, "standard_error": 0.077, "cells": 128, "mean_from_the_stack_with_no_layer": -0.247}, "r2SCAN": {"vacuum_step_hafnia_less_silica_eV": -1.061, "slab_gap_eV": 4.475, "highest_filled_state_shares": {"O": 0.95, "Si": 0.0, "Hf": 0.05, "Mg": 0.0, "La": 0.0}, "lowest_empty_state_shares": {"O": 0.45, "Si": 0.04, "Hf": 0.19, "Mg": 0.05, "La": 0.28}, "threshold_shift_V": -0.938, "largest_force_left_eV_per_angstrom": 0.071, "dopants": {"La": {"effective_coordination_number": 5.42, "oxygen_bond_angstrom": 2.442, "share_of_its_oxygens_on_Si": 0.74, "share_of_its_oxygens_on_Hf": 0.52}, "Mg": {"effective_coordination_number": 4.03, "oxygen_bond_angstrom": 2.027, "share_of_its_oxygens_on_Si": 0.88, "share_of_its_oxygens_on_Hf": 0.38}}, "Si_O_Si_bridges": 36, "oxygens_on_one_Si": 24, "O_O_bonds": 0}, "HSE06_on_that_structure": {"vacuum_step_hafnia_less_silica_eV": -1.137, "slab_gap_eV": 5.571}, "structure_from_the_learned_potentials": {"cell_angstrom": [10.5, 10.5, 29.0], "elements": "O O O O Si O O Si O O O Si O O Si O O Si O O O O O O O O O O Si O Si O Si O O Si O Si O O O O Si O Si O O Si O O Si Si Si O O Si O O O O O Si Si O Si Si O Si Si Si O O O O O O O O O O O Hf Hf O Hf Hf O O O O O O O O O O O O O Hf O Hf O Hf O O O Hf O O O O Hf O O O O O Hf O Hf O Hf Hf Hf Hf Hf Hf Hf Hf O O O Hf Hf O O Hf O O O Hf O Hf Mg La Mg O O O Mg O O O La La Mg O La O O O", "tags": "101111010100111100110011010010011000100010010101010101110000000101001001112111112221212111222121222222121211122211112212112111112122122222221112111111111111111111", "positions_angstrom": [[0.966, 1.873, 10.052], [8.316, 8.392, 5.56], [3.062, 3.793, 12.022], [9.228, 6.433, 14.651], [2.551, 7.156, 14.704], [2.565, 3.494, 14.624], [6.318, 6.711, 5.381], [3.395, 2.146, 11.782], [1.421, 1.264, 5.635], [6.051, 0.61, 10.542], [6.534, 1.057, 6.06], [5.37, 5.598, 6.073], [3.857, 9.518, 10.249], [4.212, 5.494, 9.941], [6.292, 1.672, 11.785], [0.216, 3.317, 12.147], [9.181, 1.003, 5.701], [1.27, 0.757, 8.932], [9.251, 1.152, 11.34], [6.137, 1.325, 15.529], [0.269, 9.429, 5.836], [5.67, 9.144, 5.868], [6.99, 3.047, 11.431], [3.153, 7.627, 8.653], [2.613, 5.385, 7.676], [7.535, 6.362, 12.525], [7.86, 4.992, 8.237], [8.038, 2.604, 7.418], [3.318, 4.451, 13.61], [3.978, 0.631, 5.836], [2.709, 4.539, 6.292], [9.51, 6.17, 10.083], [2.566, 8.601, 9.79], [3.137, 3.019, 6.589], [5.168, 0.045, 8.133], [8.206, 8.943, 8.46], [1.362, 9.716, 9.484], [0.126, 0.5, 6.219], [1.202, 4.577, 5.7], [2.591, 0.856, 8.005], [2.316, 1.347, 12.688], [9.595, 8.329, 7.881], [6.825, 8.054, 6.142], [2.562, 5.957, 13.501], [2.78, 1.459, 6.504], [3.709, 1.601, 10.254], [8.992, 4.563, 5.898], [5.963, 0.259, 14.311], [10.44, 6.802, 5.907], [4.868, 2.109, 12.463], [10.389, 5.257, 6.38], [10.147, 1.537, 15.999], [3.793, 6.082, 8.517], [6.906, 0.652, 12.956], [9.489, 3.573, 9.914], [10.111, 2.408, 10.916], [3.939, 5.173, 5.404], [8.042, 10.459, 7.894], [7.034, 8.044, 7.771], [0.086, 0.824, 7.831], [4.993, 6.322, 7.473], [9.786, 8.22, 6.266], [7.77, 4.099, 6.888], [8.455, 8.957, 10.07], [9.235, 4.966, 9.107], [4.67, 0.32, 9.694], [6.305, 4.276, 6.229], [5.329, 0.082, 6.51], [8.875, 7.026, 13.104], [7.97, 1.132, 6.783], [10.423, 5.112, 8.015], [1.69, 7.671, 10.775], [7.545, 9.29, 18.899], [10.072, 3.463, 19.921], [5.73, 7.049, 23.565], [9.703, 7.108, 19.995], [4.328, 5.534, 17.683], [7.098, 1.262, 18.268], [4.744, 10.486, 19.857], [10.312, 8.598, 17.832], [8.493, 1.797, 21.802], [1.773, 8.794, 23.191], [4.359, 0.045, 22.092], [6.539, 9.45, 15.022], [9.606, 3.547, 22.092], [5.396, 5.281, 19.384], [5.771, 5.292, 21.609], [9.892, 3.052, 15.361], [7.235, 4.569, 15.788], [4.463, 7.115, 19.978], [8.172, 7.043, 23.617], [2.92, 0.045, 23.616], [3.244, 5.296, 21.803], [1.921, 0.278, 19.283], [0.479, 7.047, 23.563], [1.636, 6.859, 19.498], [5.73, 3.545, 23.566], [0.522, 8.793, 21.606], [2.921, 3.545, 23.619], [1.772, 5.295, 23.191], [8.172, 0.044, 23.615], [7.025, 8.794, 23.192], [9.335, 5.675, 17.754], [1.773, 1.793, 23.191], [4.889, 4.665, 13.798], [0.521, 5.296, 21.605], [0.204, 1.734, 17.487], [0.961, 8.816, 19.438], [5.289, 9.267, 17.525], [3.243, 1.796, 21.802], [8.495, 8.794, 21.802], [8.492, 5.296, 21.801], [8.521, 7.583, 18.389], [8.961, 0.404, 16.074], [4.445, 3.601, 20.073], [1.505, 4.871, 17.993], [8.171, 3.546, 23.619], [5.771, 1.787, 21.609], [2.578, 10.484, 14.272], [0.52, 1.786, 21.607], [2.592, 6.527, 17.685], [6.786, 6.799, 19.038], [7.023, 1.793, 23.193], [5.736, 8.648, 19.508], [3.501, 10.463, 17.979], [0.218, 5.326, 19.375], [0.356, 1.58, 19.458], [9.057, 4.88, 15.922], [4.358, 3.546, 22.095], [5.653, 2.042, 19.363], [2.921, 7.044, 23.616], [5.771, 8.793, 21.609], [7.931, 8.19, 16.556], [9.609, 0.046, 22.09], [7.024, 5.295, 23.193], [3.243, 8.795, 21.802], [0.48, 3.547, 23.561], [4.358, 7.047, 22.092], [5.731, 0.046, 23.565], [0.48, 0.045, 23.563], [4.343, 1.829, 17.897], [7.199, 10.322, 16.976], [6.351, 3.789, 18.443], [9.609, 7.046, 22.09], [8.318, 10.043, 11.814], [5.289, 3.515, 16.254], [5.679, 7.99, 15.931], [2.618, 8.601, 18.123], [0.648, 0.882, 14.838], [2.9, 0.195, 16.139], [0.936, 2.628, 13.82], [3.968, 7.284, 15.439], [1.955, 8.578, 14.104], [9.91, 10.479, 19.962], [10.034, 8.679, 15.456], [1.158, 5.409, 11.247], [10.168, 7.96, 10.452], [8.846, 8.674, 13.219], [5.964, 5.038, 11.661], [4.47, 10.406, 13.808], [1.499, 6.796, 15.908], [10.287, 6.78, 12.353]]}, "structure_after_r2SCAN": {"cell_angstrom": [10.5, 10.5, 29.0], "elements": "O O O O Si O O Si O O O Si O O Si O O Si O O O O O O O O O O Si O Si O Si O O Si O Si O O O O Si O Si O O Si O O Si Si Si O O Si O O O O O Si Si O Si Si O Si Si Si O O O O O O O O O O O Hf Hf O Hf Hf O O O O O O O O O O O O O Hf O Hf O Hf O O O Hf O O O O Hf O O O O O Hf O Hf O Hf Hf Hf Hf Hf Hf Hf Hf O O O Hf Hf O O Hf O O O Hf O Hf Mg La Mg O O O Mg O O O La La Mg O La O O O", "tags": "101111010100111100110011010010011000100010010101010101110000000101001001112111112221212111222121222222121211122211112212112111112122122222221112111111111111111111", "positions_angstrom": [[1.008, 1.92, 10.001], [8.316, 8.392, 5.56], [3.144, 3.664, 11.905], [9.178, 6.234, 14.516], [2.581, 6.947, 14.516], [2.635, 3.339, 14.498], [6.318, 6.711, 5.381], [3.476, 2.038, 11.708], [1.421, 1.264, 5.635], [6.08, 0.5, 10.485], [6.534, 1.057, 6.06], [5.37, 5.598, 6.073], [3.854, 9.472, 10.256], [4.141, 5.441, 9.931], [6.35, 1.552, 11.713], [0.291, 3.26, 12.086], [9.181, 1.003, 5.701], [1.27, 0.757, 8.932], [9.319, 1.096, 11.269], [6.09, 0.9, 15.339], [0.269, 9.429, 5.836], [5.67, 9.144, 5.868], [7.03, 2.923, 11.34], [3.123, 7.599, 8.69], [2.613, 5.385, 7.676], [7.603, 6.132, 12.362], [7.86, 4.992, 8.237], [8.038, 2.604, 7.418], [3.364, 4.311, 13.481], [3.978, 0.631, 5.836], [2.709, 4.539, 6.292], [9.502, 6.195, 10.042], [2.525, 8.586, 9.821], [3.137, 3.019, 6.589], [5.168, 0.045, 8.133], [8.206, 8.943, 8.46], [1.378, 9.741, 9.511], [0.126, 0.5, 6.219], [1.202, 4.577, 5.7], [2.591, 0.856, 8.005], [2.373, 1.22, 12.547], [9.595, 8.329, 7.881], [6.825, 8.054, 6.142], [2.636, 5.794, 13.303], [2.78, 1.459, 6.504], [3.784, 1.568, 10.176], [8.992, 4.563, 5.898], [5.972, -0.093, 14.056], [10.44, 6.802, 5.907], [4.932, 1.969, 12.429], [10.389, 5.257, 6.38], [10.151, 1.227, 15.696], [3.793, 6.082, 8.517], [6.983, 0.49, 12.829], [9.507, 3.569, 9.896], [10.14, 2.388, 10.875], [3.939, 5.173, 5.404], [8.042, 10.459, 7.894], [7.034, 8.044, 7.771], [0.086, 0.824, 7.831], [4.993, 6.322, 7.473], [9.786, 8.22, 6.266], [7.77, 4.099, 6.888], [8.433, 8.922, 10.053], [9.235, 4.966, 9.107], [4.685, 0.247, 9.675], [6.305, 4.276, 6.229], [5.329, 0.082, 6.51], [8.989, 6.686, 12.919], [7.97, 1.132, 6.783], [10.423, 5.112, 8.015], [1.648, 7.671, 10.818], [7.584, 8.966, 18.643], [10.126, 3.158, 19.592], [5.785, 6.728, 23.234], [9.756, 6.798, 19.675], [4.412, 5.167, 17.364], [7.184, 0.927, 17.987], [4.79, 10.164, 19.54], [10.344, 8.317, 17.529], [8.548, 1.477, 21.471], [1.828, 8.474, 22.86], [4.414, -0.275, 21.761], [6.599, 9.062, 14.63], [9.661, 3.227, 21.761], [5.48, 4.946, 19.069], [5.826, 4.972, 21.278], [9.913, 2.75, 15.092], [7.276, 4.244, 15.52], [4.486, 6.777, 19.623], [8.227, 6.723, 23.286], [2.975, -0.275, 23.284], [3.298, 4.975, 21.472], [1.978, -0.005, 18.956], [0.534, 6.727, 23.232], [1.68, 6.578, 19.181], [5.785, 3.224, 23.236], [0.577, 8.473, 21.275], [2.975, 3.224, 23.288], [1.827, 4.974, 22.86], [8.226, -0.276, 23.284], [7.08, 8.474, 22.861], [9.374, 5.363, 17.458], [1.828, 1.472, 22.86], [4.932, 4.516, 13.696], [0.576, 4.975, 21.274], [0.22, 1.392, 17.178], [1.017, 8.531, 19.12], [5.342, 8.953, 17.212], [3.298, 1.476, 21.472], [8.55, 8.474, 21.471], [8.547, 4.976, 21.47], [8.56, 7.28, 18.102], [8.965, 0.1, 15.724], [4.504, 3.277, 19.749], [1.599, 4.575, 17.696], [8.226, 3.226, 23.288], [5.826, 1.467, 21.278], [2.624, 10.242, 13.999], [0.575, 1.466, 21.276], [2.701, 6.235, 17.42], [6.837, 6.475, 18.733], [7.078, 1.473, 22.862], [5.779, 8.319, 19.187], [3.572, 10.172, 17.679], [0.28, 5.018, 19.047], [0.406, 1.272, 19.14], [9.083, 4.573, 15.652], [4.412, 3.226, 21.764], [5.744, 1.721, 19.07], [2.975, 6.724, 23.286], [5.826, 8.472, 21.278], [7.932, 7.914, 16.294], [9.664, -0.274, 21.759], [7.078, 4.974, 22.862], [3.298, 8.475, 21.471], [0.535, 3.227, 23.23], [4.413, 6.727, 21.761], [5.785, -0.274, 23.234], [0.534, -0.275, 23.232], [4.42, 1.532, 17.622], [7.221, 10.004, 16.681], [6.452, 3.456, 18.168], [9.664, 6.725, 21.759], [8.386, 9.969, 11.721], [5.288, 3.188, 15.988], [5.8, 7.624, 15.645], [2.668, 8.326, 17.805], [0.694, 0.589, 14.576], [3.021, -0.003, 15.827], [1.02, 2.45, 13.682], [3.982, 7.036, 15.288], [1.976, 8.349, 13.907], [9.974, 10.165, 19.635], [10.125, 8.411, 15.212], [1.299, 5.254, 10.979], [10.099, 7.895, 10.709], [9.128, 8.35, 12.754], [5.956, 4.896, 11.557], [4.508, 10.093, 13.461], [1.515, 6.553, 15.688], [10.43, 6.244, 12.354]]}, "run_times": ["melt and quench of 2 cells with the learned potential PET-MAD, 64 runs (162 atoms): 2,331 to 4,431 s each on 4 vCPUs (AMD EPYC, Intel Xeon).", "r²SCAN relaxation, 128 runs (162 atoms): 132 to 919 s each on 16 vCPUs (AMD EPYC, Intel Xeon).", "HSE06 single point, 4 runs (162 atoms): 407 to 680 s each on 16 vCPUs (AMD EPYC, Intel Xeon)."]}